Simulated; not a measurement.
{"formula": "Na6MnTe4", "space_group": "P6_3mc", "property": "dielectric response", "method": {"name": "r²SCAN+rVV10 finite displacements for the vibrations and the Born charges, by forces and Berry phases, and HSE06 perturbation theory for the electronic permittivity, at 0 K, in its magnetic order and averaged over that order's domains", "program": "dft", "known_error": "In our tests of this method on magnetic insulators in which HSE06 gave a value, most of them with a U, the electronic permittivity was typically 5% from the measured one (12 crystals, whose mean errors reached 10%), and the static one typically 7% (15, many measured at room temperature, whose mean errors reached 21%)."}, "notes": ["The indices and the reflectance, at normal incidence, hold well below the gap and above the vibrations, and the polarisability is by Clausius and Mossotti's relation. A single permittivity is a mean over directions, and the single index and the reflectance follow from the mean electronic permittivity. The principal indices are listed lowest first, and the birefringence is their spread.", "Tensors have x along a and y in the plane of a and b, and a Born tensor is that of the atom at its site's listed position, with a row for each direction of the field. An element's sites are numbered in the structure's order.", "The listed frequencies are harmonic, at Γ and transverse, with each degenerate set given once. Stability away from Γ wasn't calculated.", "The static permittivity is for a cell that keeps its shape, so it leaves out any part from a piezoelectric strain.", "The values leave out spin–orbit coupling.", "The remaining notes are on the crystal's structure and ground state.", "Without a U, the gap in r²SCAN+rVV10 of a compound with moments on an open d shell can be several times too narrow.", "With spin–orbit coupling a gap in r²SCAN+rVV10 is usually too narrow, so it needn't be nearer the real one than the gap without.", "r²SCAN+rVV10 can choose the wrong magnetic order, or give one to a crystal that really has none."], "caution": "Some of these results are doubtful; see the notes after them.", "structure": {"cell": {"a": 9.999, "c": 7.62}, "sites": [["Na", "6c", 0.1498, 0.8502, 0], ["Na", "6c", 0.4738, 0.5262, 0.3271], ["Mn", "2b", "1/3", "2/3", 0.7056], ["Te", "2b", "1/3", "2/3", 0.0644], ["Te", "6c", 0.1842, 0.8158, 0.5964]], "relaxed_in": "r²SCAN+rVV10", "starting_structure": "a measured one from the Crystallography Open Database"}, "values": {"static_permittivity": 8.76, "electronic_permittivity": 4.5, "ionic_permittivity": 4.26, "refractive_index": 2.12, "principal_refractive_indices": [2.107, 2.107, 2.15], "birefringence": 0.043, "reflectance_below_the_gap": 0.129, "electronic_polarisability_Å3_per_formula_unit": 42.4, "static_permittivity_tensor": [[8.51, 0, 0], [0, 8.51, 0], [0, 0, 9.27]], "electronic_permittivity_tensor": [[4.44, 0, 0], [0, 4.44, 0], [0, 0, 4.62]], "born_charges_e": [{"site": "Na1", "mean": 1.06, "tensor": [[1.0, 0.18, -0.08], [0.18, 1.2, 0.05], [-0.17, 0.1, 0.98]]}, {"site": "Na2", "mean": 1.13, "tensor": [[1.23, -0.25, -0.2], [-0.25, 0.94, 0.11], [-0.04, 0.02, 1.21]]}, {"site": "Mn", "mean": 1.42, "tensor": [[1.34, 0, 0], [0, 1.34, 0], [0, 0, 1.56]]}, {"site": "Te1", "mean": -2.01, "tensor": [[-1.75, 0, 0], [0, -1.75, 0], [0, 0, -2.54]]}, {"site": "Te2", "mean": -1.99, "tensor": [[-2.1, 0.08, -0.25], [0.08, -2.01, 0.14], [-0.19, 0.11, -1.87]]}], "infrared_active_frequencies_cm-1": [52, 68, 80, 84, 103, 108, 111, 115, 122, 130, 133, 137, 148, 155, 185, 201, 212], "permittivity_that_each_adds": [0.04, 0.0, 0.01, 0.0, 0.15, 0.03, 0.78, 1.59, 0.16, 0.2, 0.34, 0.0, 0.37, 0.15, 0.09, 0.33, 0.02], "other_optical_frequencies_cm-1": [38, 44, 51, 51, 60, 62, 72, 82, 99, 106, 109, 110, 113, 121, 122, 131, 132, 153, 163, 177, 193, 197, 199, 200, 200], "highest_polar_longitudinal_frequency_cm-1": 221}, "ground_state": {"method": "r²SCAN+rVV10", "program": "dft", "energy_above_hull_meV_per_atom": 6, "magnetic_order": "antiferromagnetic"}, "notes_on_the_results": {"notes": ["Those differ slightly, which adds to the error of any difference between the runs, and can by itself fail a check.", "Perturbation theory here doesn't take r²SCAN with spin, so the electronic permittivity is HSE06's, on the same structure. The field's k-mesh was a little too coarse. So HSE06's response is corrected by half of the change that PBEsol+U shows from that mesh to a converged one, since HSE06's electronic permittivity changed by about that share in our tests. Uncorrected, the mean electronic permittivity is 4.41.", "Of the 4.26 that the ions add to the mean permittivity, 1.59 comes from the vibration at 115 cm⁻¹ (kinetic energy 89% Na and 11% Te), 0.78 from that at 111 cm⁻¹ (75% Na and 24% Te) and 0.37 from that at 148 cm⁻¹ (90% Na). The lowest vibration that adds 0.1 or more is at 103 cm⁻¹ (82% Na and 18% Te), and adds 0.15. The polar vibrations' mean frequency, weighted by what each adds and taken over inverse squares, is 123 cm⁻¹. That leaves out those under 103 cm⁻¹, which together add only 0.05.", "The lowest optical vibration's kinetic energy is 78% Te and 20% Na, and the highest one's 71% Na and 26% Mn.", "For comparison, the crystal was relaxed again and calculated wholly in PBEsol, with a U of 3.9 eV on Mn, without dispersion forces. Its volume there is 0.9% larger. Its gap on the k-mesh is then 1.71 eV. That gives a mean electronic permittivity of 5.05 and a static one of 10.1, with the lowest vibration at 35 cm⁻¹. That relaxation, and any run in PBEsol with phonons or Berry phases, count in this record's times, but not in its values.", "The remaining notes are on the crystal's structure and ground state.", "The ground state's band edges weren't searched for again with spin–orbit coupling, so its gap with that may be too wide."]}, "run_times": {"this_property": ["r²SCAN+rVV10 finite-difference Γ-point phonons with their ground state (44 atoms, 16 k-points, spin-polarised): 66 min on 16 vCPUs (AMD EPYC).", "r²SCAN+rVV10 single point with Berry-phase polarisation, 77 runs (44 atoms, 3×3×3 k-mesh, spin-polarised): 50 s to 2.4 min each on 16 vCPUs (AMD EPYC), summing to 2.1 h.", "HSE06 single point (44 atoms, 4 k-points, spin-polarised): 71 s on 16 vCPUs (AMD EPYC).", "HSE06 DFPT permittivity and Born charges with their ground state (44 atoms, 4 k-points, spin-polarised): 2.8 h on 32 vCPUs (AMD EPYC).", "PBEsol+U single point, 3 runs (44 atoms, spin-polarised): from 26 s (16 k-points) to 37 s (32 k-points) on 16 vCPUs (AMD EPYC), summing to 99 s.", "PBEsol+U single point with band energies, 4 runs (44 atoms, 32 k-points, spin-polarised): from 49 s (bands at 5 k-points) to 4.0 min (bands at 49 k-points) on 16 vCPUs (AMD EPYC), summing to 8.1 min.", "PBEsol+U DFPT permittivity and Born charges with their ground state (44 atoms, 4 k-points, spin-polarised): 18 min on 16 vCPUs (AMD EPYC).", "PBEsol+U DFPT permittivity and Born charges with their ground state (44 atoms, 16 k-points, further k-points of its own for the field's response, spin-polarised): 12 min on 16 vCPUs (AMD EPYC).", "PBEsol+U relaxation (44 atoms, 16 k-points, spin-polarised, 4 steps): 32 s on 16 vCPUs (AMD EPYC).", "PBEsol+U DFPT Γ-point phonons, permittivity and Born charges with their ground state (44 atoms, 16 k-points, further k-points of its own for the field's response, spin-polarised): 7.2 min on 32 vCPUs (AMD EPYC).", "Together these used 156 vCPU-hours."]}}